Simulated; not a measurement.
{"formula": "Y2Zr3Zn2", "space_group": "R3m", "property": "relaxed structure and formation energy", "method": {"name": "r²SCAN", "program": "dft", "known_error": "On alloys and other crystals with few anions or none in our tests, it missed measured formation enthalpies by 0.05 eV per atom and volumes by 1.5% on average. Its competing phases and elements may have used any of our builds. Put on one zero, their energies agreed within 0.13 meV per atom in nine of ten, but about one magnetic run in fifty ended in another state."}, "notes": ["A learned potential took the relaxation's first steps, and DFT finished it. No distortion of lower symmetry was looked for, except any that an order of spins or orbitals brings, so the crystal may be unstable against one.", "The hull is built from a list of measured and predicted phases of these elements, in the same method. Most of those were relaxed by a learned potential and then loosely by DFT, which in a few left the potential's cell as it was.", "In our tests the cohesive energies of 22 transition metals missed by 0.4 eV per atom on average, and a compound carries its elements' errors in proportion.", "The states at the Fermi level are averaged over about 0.1 eV.", "A label such as Y1 counts that element's sites, in the structure's order.", "The formation energy is relative to hcp Y (ferromagnetic in r²SCAN, unlike the real metal; the moments lower that metal by about 40 meV per Y atom), ω-Zr (lower in r²SCAN than its usual form) and hcp Zn.", "Our list of phases has no other structure of this formula, so none was compared."], "values": {"formation_energy_eV_per_atom": -0.17, "energy_above_hull_meV_per_atom": 50, "cohesive_energy_eV_per_atom": 4.21, "band_gap_eV": 0.0, "states_at_fermi_level_per_eV_per_atom": 0.31, "unenhanced_sommerfeld_coefficient_mJ_per_K2_per_mol_of_atoms": 0.74, "density_g_per_cm3": 6.04, "volume_Å3_per_atom": 22.87, "magnetic_order": "none", "dimensions_of_bonding": 3, "is_polar": true, "nearest_neighbours_Å": {"Zr–Zn": 2.77, "Zr–Zr": 2.88, "Y–Zn": 2.97}, "neighbours": {"Y1": "6 Zn (3 at 2.98 and 3 at 3.04 Å), 4 Zr (1 at 3.47 and 3 at 3.48 Å) and 3 Y at 3.63 Å", "Y2": "4 Zn (1 at 2.97 and 3 at 3.13 Å), 7 Zr (1 at 3.28, 3 at 3.34 and 3 at 3.38 Å) and 3 Y at 3.63 Å", "Zr1": "1 Zn at 2.77 Å, 6 Zr (3 at 2.88 and 3 at 3.28 Å) and 3 Y at 3.34 Å", "Zr2": "4 Zn (1 at 2.94 and 3 at 3.12 Å), 6 Zr (3 at 3.25 and 3 at 3.28 Å) and 4 Y (1 at 3.28 and 3 at 3.48 Å)", "Zr3": "6 Zr (3 at 2.88 and 3 at 3.25 Å), 1 Zn at 2.99 Å and 4 Y (3 at 3.38 and 1 at 3.47 Å)", "Zn1": "4 Zr (1 at 2.77 and 3 at 3.12 Å) and 4 Y (1 at 2.97 and 3 at 2.98 Å)", "Zn2": "2 Zr at 2.94 and 2.99 Å and 6 Y (3 at 3.04 and 3 at 3.13 Å)"}, "shortest_distances_of_other_pairs_Å": {"Zn–Zn": 3.37}, "lowest_mixture_of_other_formulas": [{"formula": "YZn", "space_group": "Pm-3m", "share_of_atoms": 0.571, "formation_energy_eV_per_atom": -0.385, "structure_is_from": "the Materials Project"}, {"formula": "Zr", "share_of_atoms": 0.429}], "energy_above_that_mixture_meV_per_atom": 50}, "structure": {"cell": {"a": 4.982, "c": 22.344}, "sites": [["Y", "3a", 0, 0, 0], ["Y", "3a", 0, 0, 0.4324], ["Zr", "3a", 0, 0, 0.1753], ["Zr", "3a", 0, 0, 0.5791], ["Zr", "3a", 0, 0, 0.8448], ["Zn", "3a", 0, 0, 0.2993], ["Zn", "3a", 0, 0, 0.7108]], "relaxed_in": "r²SCAN", "before_relaxation": {"source": "a calculated one from the Open Quantum Materials Database", "space_group": "R3m", "cell": {"a": 4.994, "c": 22.257}, "sites": [["Y", "3a", 0, 0, 0], ["Y", "3a", 0, 0, 0.4318], ["Zr", "3a", 0, 0, 0.1731], ["Zr", "3a", 0, 0, 0.5786], ["Zr", "3a", 0, 0, 0.8451], ["Zn", "3a", 0, 0, 0.298], ["Zn", "3a", 0, 0, 0.7117]]}}, "notes_on_the_results": {"notes": ["No lower state came from starting with parallel or opposed spins."]}, "run_times": {"relaxation_and_ground_state": ["The learned potential PET-MAD, first guess at the structure, which DFT may not use (7 atoms): 12 s on 4 vCPUs (AMD EPYC).", "r²SCAN single point, 10 runs: from 7 s (7 atoms, 256 k-points, light settings) to 31 s (14 atoms, 98 k-points, spin-polarised, light settings) on 4 vCPUs (AMD EPYC), summing to 2.8 min.", "r²SCAN single point, 2 runs (14 atoms, 128 k-points, spin-polarised, light settings): 22 to 28 s each on 16 vCPUs (AMD EPYC).", "r²SCAN relaxation (7 atoms, 256 k-points, 6 steps): 22 s on 4 vCPUs (AMD EPYC).", "r²SCAN single point with band energies, 3 runs (7 atoms, 320 k-points): from 13 s (bands at 8 k-points) to 29 s (bands at 150 k-points) on 4 vCPUs (AMD EPYC), summing to 59 s.", "r²SCAN single point with band energies (7 atoms, 320 k-points, bands at 523 k-points): 19 s on 16 vCPUs (AMD EPYC).", "Together these used 36 vCPU-minutes."]}}